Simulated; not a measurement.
{"material": "amorphous Al₀.₉Ta₀.₁O₁.₆ on 4H-SiC", "family": "amorphous insulators on GaN and silicon carbide", "design": {"channel": "4H-SiC", "host": "Al", "guest": "Ta", "share": 0.1, "nitrogen": 0}, "what": "one periodic stack of amorphous Al₀.₉Ta₀.₁O₁.₆ and 4H-SiC(0001), with two interfaces", "formula": "Al38Ta4C120H24O79Si120", "method": "Quenched from the melt with the learned potential PET-MAD, and partly relaxed in r²SCAN with the channel's inner planes held. The barriers use this stack's line-up, HSE06 edges for the channel, and dielectric-dependent PBE0 edges for the vibrating glass. The channel is two mirrored halves, whose backs are capped with hydrogen and face each other across a gap.", "check_against_measurements": {"summary": "Barriers for holes were compared with 18 photoemission values from three groups, mostly of simple oxides on GaN. A change of insulator within one group's values was 0.63 eV off, against 1.03 eV for predicting no change, but among the metal oxides alone it was hardly better than predicting no change. Barriers for electrons failed the same check (1.6 eV off, no better than no change), and oxynitrides, the interface's own dipole and the other properties are unchecked.", "properties": {"barrier for holes": {"bar": "missed, with an error in a change of 0.63 eV, where 0.5 was allowed and predicting no change gives 1.03", "least_change_taken_as_resolved": "0.65 eV"}}, "failed": {"barrier for electrons": "an error in a change of 1.63 eV, against a bar of 0.50 and 1.60 for predicting no change"}}, "known_limit": "Against 12 measured cases on GaN and SiC, ten of this method's conduction edges were within about 0.8 eV, as often high as low. MgO's was about 3 eV too low, and that of an oxide of Al and Ti 1.5 eV too high. So a change in the barrier for electrons between insulators was no better than predicting none.", "caveats": ["By our own rule, a cell is partly crystallised if its cations' strongest Bragg peak is over half a perfect crystal's. Glassy ones have 0.15 to 0.4 of it, and some lie between.", "The hybrid's gaps of these glasses can miss those of real films by about 2 eV either way. Silica's is 9.9 eV against a measured 8.9 (Afanas'ev and Stesmans, 2000), and MgO's barriers on GaN are 2.3 eV for holes and 0.1 for electrons, against a measured 1.2 and 2.8 (Supardan and colleagues, 2019)."], "against_photoemission": "This very pair wasn't compared. In the check's Al₂O₃ on 4H-SiC, the insulator's conduction edge over the channel's valence edge is 0.82 eV below one group's measured value, and the barrier for holes is 0.71 eV above one group's measured value. This design may miss by another amount.", "quench_ps": 13.8, "partly_crystallised": false, "strongest_bragg_peak_of_the_cations": 0.182, "barriers_ev": {"electrons": 1.243, "holes": 2.772}, "r2scan_gap_at_one_k_point_ev": 2.242, "largest_force_left_ev_angstrom": 0.052, "structure_from_learned_potential": {"lattice_angstrom": [[9.228, 5.328, 0.0], [-9.228, 5.328, 0.0], [0.0, 0.0, 44.613]], "sites_fractional": [["Si", 0.9939, 0.5046, 0.6154], ["Si", 0.1681, 0.835, 0.6151], ["Si", 0.0079, 0.0059, 0.614], ["Si", 0.1647, 0.3361, 0.6136], ["Si", 0.3348, 0.6676, 0.613], ["Si", 0.3343, 0.174, 0.6152], ["Si", 0.4953, 0.5012, 0.6142], ["Si", 0.6684, 0.8323, 0.6153], ["Si", 0.5016, 0.0035, 0.614], ["Si", 0.663, 0.3384, 0.6136], ["Si", 0.8339, 0.6698, 0.6132], ["Si", 0.8334, 0.1735, 0.6177], ["C", 0.167, 0.6683, 0.6011], ["C", 0.3335, 0.0046, 0.6013], ["C", 0.1683, 0.1719, 0.5996], ["C", 0.3312, 0.501, 0.5994], ["C", 0.503, 0.8353, 0.6001], ["C", 0.4976, 0.3369, 0.5997], ["C", 0.6649, 0.6673, 0.6006], ["C", 0.8351, 0.0032, 0.603], ["C", 0.6677, 0.1717, 0.6011], ["C", 0.8302, 0.5027, 0.5992], ["C", 0.0017, 0.8364, 0.6001], ["C", 0.9984, 0.3373, 0.6014], ["Si", 0.1665, 0.6668, 0.5582], ["Si", 0.3332, 0.001, 0.5584], ["Si", 0.167, 0.1675, 0.5576], ["Si", 0.3328, 0.4999, 0.5574], ["Si", 0.5008, 0.8336, 0.5578], ["Si", 0.4995, 0.3338, 0.5577], ["Si", 0.6661, 0.6666, 0.5579], ["Si", 0.8334, 0.0007, 0.5589], ["Si", 0.6673, 0.1678, 0.5584], ["Si", 0.8327, 0.5002, 0.5575], ["Si", 0.0005, 0.8339, 0.5578], ["Si", 0.9992, 0.3339, 0.5585], ["C", 0.1667, 0.5, 0.5438], ["C", 0.3333, 0.8333, 0.5438], ["C", 0.1667, 1.0, 0.5438], ["C", 0.3333, 0.3333, 0.5438], ["C", 0.5, 0.6667, 0.5438], ["C", 0.5, 0.1667, 0.5438], ["C", 0.6667, 0.5, 0.5438], ["C", 0.8333, 0.8333, 0.5438], ["C", 0.6667, 1.0, 0.5438], ["C", 0.8333, 0.3333, 0.5438], ["C", 0.0, 0.6667, 0.5438], ["C", 0.0, 0.1667, 0.5438], ["Si", 0.1667, 0.5, 0.5014], ["Si", 0.3333, 0.8333, 0.5014], ["Si", 0.1667, 1.0, 0.5014], ["Si", 0.3333, 0.3333, 0.5014], ["Si", 0.5, 0.6667, 0.5014], ["Si", 0.5, 0.1667, 0.5014], ["Si", 0.6667, 0.5, 0.5014], ["Si", 0.8333, 0.8333, 0.5014], ["Si", 0.6667, 1.0, 0.5014], ["Si", 0.8333, 0.3333, 0.5014], ["Si", 0.0, 0.6667, 0.5014], ["Si", 0.0, 0.1667, 0.5014], ["C", 0.1667, 0.6667, 0.4873], ["C", 0.3333, 0.0, 0.4873], ["C", 0.1667, 0.1667, 0.4873], ["C", 0.3333, 0.5, 0.4873], ["C", 0.5, 0.8333, 0.4873], ["C", 0.5, 0.3333, 0.4873], ["C", 0.6667, 0.6667, 0.4873], ["C", 0.8333, 0.0, 0.4873], ["C", 0.6667, 0.1667, 0.4873], ["C", 0.8333, 0.5, 0.4873], ["C", 0.0, 0.8333, 0.4873], ["C", 0.0, 0.3333, 0.4873], ["Si", 0.1667, 0.6667, 0.4449], ["Si", 0.3333, 0.0, 0.4449], ["Si", 0.1667, 0.1667, 0.4449], ["Si", 0.3333, 0.5, 0.4449], ["Si", 0.5, 0.8333, 0.4449], ["Si", 0.5, 0.3333, 0.4449], ["Si", 0.6667, 0.6667, 0.4449], ["Si", 0.8333, 0.0, 0.4449], ["Si", 0.6667, 0.1667, 0.4449], ["Si", 0.8333, 0.5, 0.4449], ["Si", 0.0, 0.8333, 0.4449], ["Si", 0.0, 0.3333, 0.4449], ["C", 1.0, 0.5, 0.431], ["C", 0.1667, 0.8333, 0.431], ["C", 0.0, 0.0, 0.431], ["C", 0.1667, 0.3333, 0.431], ["C", 0.3333, 0.6667, 0.431], ["C", 0.3333, 0.1667, 0.431], ["C", 0.5, 0.5, 0.431], ["C", 0.6667, 0.8333, 0.431], ["C", 0.5, 1.0, 0.431], ["C", 0.6667, 0.3333, 0.431], ["C", 0.8333, 0.6667, 0.431], ["C", 0.8333, 0.1667, 0.431], ["Si", 1.0, 0.5, 0.3885], ["Si", 0.1667, 0.8333, 0.3885], ["Si", 0.0, 0.0, 0.3885], ["Si", 0.1667, 0.3333, 0.3885], ["Si", 0.3333, 0.6667, 0.3885], ["Si", 0.3333, 0.1667, 0.3885], ["Si", 0.5, 0.5, 0.3885], ["Si", 0.6667, 0.8333, 0.3885], ["Si", 0.5, 1.0, 0.3885], ["Si", 0.6667, 0.3333, 0.3885], ["Si", 0.8333, 0.6667, 0.3885], ["Si", 0.8333, 0.1667, 0.3885], ["C", 0.1667, 0.6667, 0.3744], ["C", 0.3333, 0.0, 0.3744], ["C", 0.1667, 0.1667, 0.3744], ["C", 0.3333, 0.5, 0.3744], ["C", 0.5, 0.8333, 0.3744], ["C", 0.5, 0.3333, 0.3744], ["C", 0.6667, 0.6667, 0.3744], ["C", 0.8333, 0.0, 0.3744], ["C", 0.6667, 0.1667, 0.3744], ["C", 0.8333, 0.5, 0.3744], ["C", 0.0, 0.8333, 0.3744], ["C", 0.0, 0.3333, 0.3744], ["H", 0.1667, 0.6667, 0.3504], ["H", 0.3333, 0.0, 0.3504], ["H", 0.1667, 0.1667, 0.3504], ["H", 0.3333, 0.5, 0.3504], ["H", 0.5, 0.8333, 0.3504], ["H", 0.5, 0.3333, 0.3504], ["H", 0.6667, 0.6667, 0.3504], ["H", 0.8333, 0.0, 0.3504], ["H", 0.6667, 0.1667, 0.3504], ["H", 0.8333, 0.5, 0.3504], ["H", 0.0, 0.8333, 0.3504], ["H", 0.0, 0.3333, 0.3504], ["Si", 0.9975, 0.4951, 0.9998], ["Si", 0.1647, 0.8239, 0.9971], ["Si", 0.0005, 0.0035, 0.9992], ["Si", 0.1645, 0.3323, 0.0005], ["Si", 0.3369, 0.6691, 0.9992], ["Si", 0.3284, 0.1651, 0.9993], ["Si", 0.498, 0.4984, 0.0082], ["Si", 0.6723, 0.8362, 0.9991], ["Si", 0.5003, 0.9981, 0.9996], ["Si", 0.6646, 0.3459, 0.9978], ["Si", 0.8408, 0.6672, 0.9986], ["Si", 0.8305, 0.1681, 0.9987], ["C", 0.1672, 0.6636, 0.0137], ["C", 0.3299, 0.9957, 0.0119], ["C", 0.1658, 0.1666, 0.0151], ["C", 0.3328, 0.5017, 0.0142], ["C", 0.5037, 0.8329, 0.014], ["C", 0.496, 0.3306, 0.0148], ["C", 0.6697, 0.6654, 0.0126], ["C", 0.8337, 0.0019, 0.014], ["C", 0.664, 0.1729, 0.0124], ["C", 0.8336, 0.5015, 0.0142], ["C", 0.0024, 0.834, 0.0122], ["C", 0.9979, 0.3313, 0.0141], ["Si", 0.1668, 0.6667, 0.056], ["Si", 0.3317, 0.9983, 0.0554], ["Si", 0.1658, 0.166, 0.0565], ["Si", 0.3324, 0.5003, 0.0572], ["Si", 0.501, 0.8339, 0.0561], ["Si", 0.4993, 0.3317, 0.0573], ["Si", 0.6682, 0.6672, 0.0568], ["Si", 0.8335, 0.0011, 0.056], ["Si", 0.6665, 0.1685, 0.0554], ["Si", 0.8336, 0.5001, 0.0562], ["Si", 0.0013, 0.8334, 0.0555], ["Si", 0.999, 0.3323, 0.0562], ["C", 0.1667, 0.5, 0.0704], ["C", 0.3333, 0.8333, 0.0704], ["C", 0.1667, 1.0, 0.0704], ["C", 0.3333, 0.3333, 0.0704], ["C", 0.5, 0.6667, 0.0704], ["C", 0.5, 0.1667, 0.0704], ["C", 0.6667, 0.5, 0.0704], ["C", 0.8333, 0.8333, 0.0704], ["C", 0.6667, 1.0, 0.0704], ["C", 0.8333, 0.3333, 0.0704], ["C", 0.0, 0.6667, 0.0704], ["C", 0.0, 0.1667, 0.0704], ["Si", 0.1667, 0.5, 0.1129], ["Si", 0.3333, 0.8333, 0.1129], ["Si", 0.1667, 1.0, 0.1129], ["Si", 0.3333, 0.3333, 0.1129], ["Si", 0.5, 0.6667, 0.1129], ["Si", 0.5, 0.1667, 0.1129], ["Si", 0.6667, 0.5, 0.1129], ["Si", 0.8333, 0.8333, 0.1129], ["Si", 0.6667, 1.0, 0.1129], ["Si", 0.8333, 0.3333, 0.1129], ["Si", 0.0, 0.6667, 0.1129], ["Si", 0.0, 0.1667, 0.1129], ["C", 0.1667, 0.6667, 0.127], ["C", 0.3333, 0.0, 0.127], ["C", 0.1667, 0.1667, 0.127], ["C", 0.3333, 0.5, 0.127], ["C", 0.5, 0.8333, 0.127], ["C", 0.5, 0.3333, 0.127], ["C", 0.6667, 0.6667, 0.127], ["C", 0.8333, 0.0, 0.127], ["C", 0.6667, 0.1667, 0.127], ["C", 0.8333, 0.5, 0.127], ["C", 0.0, 0.8333, 0.127], ["C", 0.0, 0.3333, 0.127], ["Si", 0.1667, 0.6667, 0.1693], ["Si", 0.3333, 0.0, 0.1693], ["Si", 0.1667, 0.1667, 0.1693], ["Si", 0.3333, 0.5, 0.1693], ["Si", 0.5, 0.8333, 0.1693], ["Si", 0.5, 0.3333, 0.1693], ["Si", 0.6667, 0.6667, 0.1693], ["Si", 0.8333, 0.0, 0.1693], ["Si", 0.6667, 0.1667, 0.1693], ["Si", 0.8333, 0.5, 0.1693], ["Si", 0.0, 0.8333, 0.1693], ["Si", 0.0, 0.3333, 0.1693], ["C", 1.0, 0.5, 0.1833], ["C", 0.1667, 0.8333, 0.1833], ["C", 0.0, 0.0, 0.1833], ["C", 0.1667, 0.3333, 0.1833], ["C", 0.3333, 0.6667, 0.1833], ["C", 0.3333, 0.1667, 0.1833], ["C", 0.5, 0.5, 0.1833], ["C", 0.6667, 0.8333, 0.1833], ["C", 0.5, 1.0, 0.1833], ["C", 0.6667, 0.3333, 0.1833], ["C", 0.8333, 0.6667, 0.1833], ["C", 0.8333, 0.1667, 0.1833], ["Si", 1.0, 0.5, 0.2258], ["Si", 0.1667, 0.8333, 0.2258], ["Si", 0.0, 0.0, 0.2258], ["Si", 0.1667, 0.3333, 0.2258], ["Si", 0.3333, 0.6667, 0.2258], ["Si", 0.3333, 0.1667, 0.2258], ["Si", 0.5, 0.5, 0.2258], ["Si", 0.6667, 0.8333, 0.2258], ["Si", 0.5, 1.0, 0.2258], ["Si", 0.6667, 0.3333, 0.2258], ["Si", 0.8333, 0.6667, 0.2258], ["Si", 0.8333, 0.1667, 0.2258], ["C", 0.1667, 0.6667, 0.2399], ["C", 0.3333, 0.0, 0.2399], ["C", 0.1667, 0.1667, 0.2399], ["C", 0.3333, 0.5, 0.2399], ["C", 0.5, 0.8333, 0.2399], ["C", 0.5, 0.3333, 0.2399], ["C", 0.6667, 0.6667, 0.2399], ["C", 0.8333, 0.0, 0.2399], ["C", 0.6667, 0.1667, 0.2399], ["C", 0.8333, 0.5, 0.2399], ["C", 0.0, 0.8333, 0.2399], ["C", 0.0, 0.3333, 0.2399], ["H", 0.1667, 0.6667, 0.2639], ["H", 0.3333, 0.0, 0.2639], ["H", 0.1667, 0.1667, 0.2639], ["H", 0.3333, 0.5, 0.2639], ["H", 0.5, 0.8333, 0.2639], ["H", 0.5, 0.3333, 0.2639], ["H", 0.6667, 0.6667, 0.2639], ["H", 0.8333, 0.0, 0.2639], ["H", 0.6667, 0.1667, 0.2639], ["H", 0.8333, 0.5, 0.2639], ["H", 0.0, 0.8333, 0.2639], ["H", 0.0, 0.3333, 0.2639], ["Al", 0.8105, 0.4888, 0.6716], ["Al", 0.1358, 0.5683, 0.8733], ["Al", 0.8173, 0.5189, 0.871], ["O", 0.3215, 0.1789, 0.9634], ["O", 0.8143, 0.1628, 0.9625], ["Al", 0.1747, 0.1879, 0.6755], ["Ta", 0.1332, 0.7795, 0.8313], ["O", 0.1272, 0.1629, 0.853], ["Al", 0.3139, 0.7048, 0.7224], ["O", 0.7226, 0.6076, 0.8585], ["O", 0.462, 0.8448, 0.7025], ["O", 0.5022, 0.0169, 0.7556], ["O", 0.5759, 0.1671, 0.8118], ["O", 0.2558, 0.3635, 0.7537], ["Al", 0.7202, 0.9377, 0.8111], ["O", 0.8573, 0.6686, 0.961], ["O", 0.3573, 0.6654, 0.6502], ["O", 0.6553, 0.8126, 0.6539], ["O", 0.2457, 0.5504, 0.7022], ["O", 0.4375, 0.7073, 0.7506], ["O", 0.7248, 0.8489, 0.7131], ["Al", 0.9962, 0.6113, 0.9378], ["O", 0.9588, 0.7646, 0.8176], ["O", 0.8007, 0.1099, 0.8363], ["O", 0.7081, 0.3435, 0.8536], ["O", 0.6828, 0.3364, 0.7545], ["O", 0.3387, 0.2001, 0.6519], ["O", 0.1787, 0.0306, 0.7018], ["O", 0.8392, 0.5333, 0.9115], ["Ta", 0.6174, 0.9232, 0.7359], ["O", 0.5323, 0.7462, 0.8698], ["Al", 0.2167, 0.9727, 0.7372], ["Al", 0.6589, 0.0744, 0.9413], ["O", 0.7206, 0.0962, 0.7147], ["Al", 0.7438, 0.7231, 0.6817], ["O", 0.9152, 0.9042, 0.9021], ["Al", 0.4521, 0.7163, 0.831], ["Al", 0.5304, 0.1857, 0.7399], ["O", 0.1628, 0.8326, 0.6516], ["Al", 0.7636, 0.8484, 0.9275], ["O", 0.1648, 0.9165, 0.8606], ["Al", 0.1673, 0.1812, 0.9492], ["O", 0.2236, 0.9858, 0.9157], ["O", 0.0481, 0.0213, 0.6505], ["O", 0.0764, 0.8742, 0.7632], ["Al", 0.5763, 0.6077, 0.8796], ["O", 0.3781, 0.1907, 0.8773], ["Al", 0.063, 0.2539, 0.7591], ["O", 0.714, 0.962, 0.7718], ["O", 0.0615, 0.2984, 0.7984], ["O", 0.6957, 0.8342, 0.9636], ["Al", 0.7164, 0.5343, 0.763], ["O", 0.2125, 0.787, 0.7353], ["O", 0.68, 0.5373, 0.6919], ["Al", 0.8728, 0.2254, 0.6922], ["Al", 0.7589, 0.6726, 0.8174], ["Al", 0.9938, 0.1706, 0.829], ["O", 0.3432, 0.5647, 0.805], ["Al", 0.3819, 0.3201, 0.7334], ["O", 0.3432, 0.6707, 0.9629], ["Al", 0.0714, 0.702, 0.764], ["O", 0.6403, 0.7463, 0.82], ["O", 0.8337, 0.6739, 0.6501], ["O", 0.0954, 0.417, 0.8502], ["O", 0.9812, 0.4868, 0.964], ["O", 0.5414, 0.0369, 0.8688], ["Al", 0.7143, 0.5378, 0.9378], ["Al", 0.1497, 0.4856, 0.813], ["Al", 0.401, 0.5389, 0.7681], ["O", 0.1549, 0.7829, 0.9595], ["O", 0.8349, 0.183, 0.6535], ["Al", 0.8547, 0.3955, 0.7376], ["O", 0.5289, 0.8971, 0.8156], ["Ta", 0.417, 0.07, 0.8998], ["O", 0.925, 0.8306, 0.6965], ["O", 0.655, 0.6476, 0.9173], ["O", 0.5019, 0.9805, 0.9636], ["Al", 0.3096, 0.4912, 0.6732], ["O", 0.3482, 0.146, 0.7515], ["O", 0.1719, 0.3327, 0.9647], ["O", 0.4166, 0.3151, 0.8224], ["O", 0.651, 0.357, 0.6504], ["O", 0.1518, 0.1897, 0.9109], ["O", 0.8397, 0.3783, 0.6983], ["Ta", 0.1039, 0.0253, 0.8887], ["O", 0.9035, 0.5735, 0.7491], ["Al", 0.9241, 0.9828, 0.7149], ["O", 0.3946, 0.8688, 0.9092], ["Al", 0.2837, 0.7518, 0.9377], ["O", 0.175, 0.3382, 0.651], ["Al", 0.5055, 0.3609, 0.6753], ["O", 0.4075, 0.4638, 0.8735], ["O", 0.5853, 0.171, 0.9214], ["Al", 0.6746, 0.1659, 0.8443], ["O", 0.3278, 0.348, 0.6955], ["O", 0.9661, 0.5121, 0.6506], ["O", 0.9161, 0.993, 0.8101], ["O", 0.4995, 0.2642, 0.7083], ["O", 0.4758, 0.4949, 0.6514], ["Al", 0.9406, 0.9038, 0.7786], ["Al", 0.5448, 0.8926, 0.8883], ["O", 0.5254, 0.4825, 0.7535], ["Al", 0.5002, 0.8372, 0.6653], ["O", 0.6867, 0.9599, 0.9144], ["Al", 0.3271, 0.3002, 0.8552], ["O", 0.0123, 0.0208, 0.9629], ["O", 0.0013, 0.1527, 0.6956], ["O", 0.278, 0.9052, 0.8043], ["O", 0.9611, 0.3162, 0.741], ["O", 0.2715, 0.7012, 0.8478], ["O", 0.9995, 0.6061, 0.8596], ["O", 0.1395, 0.6236, 0.9124], ["O", 0.6485, 0.3927, 0.9633], ["O", 0.9896, 0.0555, 0.7514], ["Al", 0.4621, 0.994, 0.7956], ["O", 0.1026, 0.6138, 0.7957], ["Al", 0.5849, 0.3356, 0.821], ["Al", 0.078, 0.8985, 0.6735], ["O", 0.5052, 0.9868, 0.6498], ["O", 0.7019, 0.4962, 0.8027], ["O", 0.7866, 0.7272, 0.7744]]}, "structure_after_r2scan": {"lattice_angstrom": [[9.228, 5.328, 0.0], [-9.228, 5.328, 0.0], [0.0, 0.0, 44.613]], "sites_fractional": [["Si", 0.9944, 0.5025, 0.6154], ["Si", 0.1687, 0.8329, 0.615], ["Si", 0.0084, 0.0037, 0.614], ["Si", 0.1653, 0.3341, 0.6136], ["Si", 0.3349, 0.6655, 0.6131], ["Si", 0.3351, 0.1716, 0.615], ["Si", 0.4965, 0.4996, 0.6142], ["Si", 0.6692, 0.8307, 0.6153], ["Si", 0.5019, 0.0012, 0.6142], ["Si", 0.6639, 0.3361, 0.6135], ["Si", 0.8342, 0.6682, 0.6132], ["Si", 0.8342, 0.1707, 0.6173], ["C", 0.1673, 0.6663, 0.6011], ["C", 0.3343, 0.0026, 0.6013], ["C", 0.1687, 0.17, 0.5997], ["C", 0.332, 0.4993, 0.5996], ["C", 0.5031, 0.8335, 0.6002], ["C", 0.4987, 0.3351, 0.5998], ["C", 0.6654, 0.6657, 0.6005], ["C", 0.8359, 0.0013, 0.6029], ["C", 0.668, 0.1694, 0.6011], ["C", 0.8308, 0.5011, 0.5992], ["C", 0.0022, 0.8346, 0.6001], ["C", 0.9992, 0.3357, 0.6014], ["Si", 0.1665, 0.6663, 0.5583], ["Si", 0.3334, 0.0007, 0.5584], ["Si", 0.1671, 0.1672, 0.5577], ["Si", 0.3329, 0.4996, 0.5575], ["Si", 0.5009, 0.8333, 0.5579], ["Si", 0.4996, 0.3335, 0.5577], ["Si", 0.6661, 0.6662, 0.5579], ["Si", 0.8336, 0.0002, 0.5589], ["Si", 0.6673, 0.1674, 0.5584], ["Si", 0.8327, 0.4999, 0.5576], ["Si", 0.0005, 0.8336, 0.5579], ["Si", 0.9995, 0.3337, 0.5586], ["C", 0.1667, 0.5, 0.5438], ["C", 0.3333, 0.8333, 0.5438], ["C", 0.1667, 1.0, 0.5438], ["C", 0.3333, 0.3333, 0.5438], ["C", 0.5, 0.6667, 0.5438], ["C", 0.5, 0.1667, 0.5438], ["C", 0.6667, 0.5, 0.5438], ["C", 0.8333, 0.8333, 0.5438], ["C", 0.6667, 1.0, 0.5438], ["C", 0.8333, 0.3333, 0.5438], ["C", 0.0, 0.6667, 0.5438], ["C", 0.0, 0.1667, 0.5438], ["Si", 0.1667, 0.5, 0.5014], ["Si", 0.3333, 0.8333, 0.5014], ["Si", 0.1667, 1.0, 0.5014], ["Si", 0.3333, 0.3333, 0.5014], ["Si", 0.5, 0.6667, 0.5014], ["Si", 0.5, 0.1667, 0.5014], ["Si", 0.6667, 0.5, 0.5014], ["Si", 0.8333, 0.8333, 0.5014], ["Si", 0.6667, 1.0, 0.5014], ["Si", 0.8333, 0.3333, 0.5014], ["Si", 0.0, 0.6667, 0.5014], ["Si", 0.0, 0.1667, 0.5014], ["C", 0.1667, 0.6667, 0.4873], ["C", 0.3333, 0.0, 0.4873], ["C", 0.1667, 0.1667, 0.4873], ["C", 0.3333, 0.5, 0.4873], ["C", 0.5, 0.8333, 0.4873], ["C", 0.5, 0.3333, 0.4873], ["C", 0.6667, 0.6667, 0.4873], ["C", 0.8333, 0.0, 0.4873], ["C", 0.6667, 0.1667, 0.4873], ["C", 0.8333, 0.5, 0.4873], ["C", 0.0, 0.8333, 0.4873], ["C", 0.0, 0.3333, 0.4873], ["Si", 0.1667, 0.6667, 0.4449], ["Si", 0.3333, 0.0, 0.4449], ["Si", 0.1667, 0.1667, 0.4449], ["Si", 0.3333, 0.5, 0.4449], ["Si", 0.5, 0.8333, 0.4449], ["Si", 0.5, 0.3333, 0.4449], ["Si", 0.6667, 0.6667, 0.4449], ["Si", 0.8333, 0.0, 0.4449], ["Si", 0.6667, 0.1667, 0.4449], ["Si", 0.8333, 0.5, 0.4449], ["Si", 0.0, 0.8333, 0.4449], ["Si", 0.0, 0.3333, 0.4449], ["C", 1.0, 0.5, 0.431], ["C", 0.1667, 0.8333, 0.431], ["C", 0.0, 0.0, 0.431], ["C", 0.1667, 0.3333, 0.431], ["C", 0.3333, 0.6667, 0.431], ["C", 0.3333, 0.1667, 0.431], ["C", 0.5, 0.5, 0.431], ["C", 0.6667, 0.8333, 0.431], ["C", 0.5, 1.0, 0.431], ["C", 0.6667, 0.3333, 0.431], ["C", 0.8333, 0.6667, 0.431], ["C", 0.8333, 0.1667, 0.431], ["Si", 1.0, 0.5, 0.3885], ["Si", 0.1667, 0.8333, 0.3885], ["Si", 0.0, 0.0, 0.3885], ["Si", 0.1667, 0.3333, 0.3885], ["Si", 0.3333, 0.6667, 0.3885], ["Si", 0.3333, 0.1667, 0.3885], ["Si", 0.5, 0.5, 0.3885], ["Si", 0.6667, 0.8333, 0.3885], ["Si", 0.5, 1.0, 0.3885], ["Si", 0.6667, 0.3333, 0.3885], ["Si", 0.8333, 0.6667, 0.3885], ["Si", 0.8333, 0.1667, 0.3885], ["C", 0.1667, 0.6667, 0.3744], ["C", 0.3333, 0.0, 0.3744], ["C", 0.1667, 0.1667, 0.3744], ["C", 0.3333, 0.5, 0.3744], ["C", 0.5, 0.8333, 0.3744], ["C", 0.5, 0.3333, 0.3744], ["C", 0.6667, 0.6667, 0.3744], ["C", 0.8333, 0.0, 0.3744], ["C", 0.6667, 0.1667, 0.3744], ["C", 0.8333, 0.5, 0.3744], ["C", 0.0, 0.8333, 0.3744], ["C", 0.0, 0.3333, 0.3744], ["H", 0.1667, 0.6667, 0.3504], ["H", 0.3333, 0.0, 0.3504], ["H", 0.1667, 0.1667, 0.3504], ["H", 0.3333, 0.5, 0.3504], ["H", 0.5, 0.8333, 0.3504], ["H", 0.5, 0.3333, 0.3504], ["H", 0.6667, 0.6667, 0.3504], ["H", 0.8333, 0.0, 0.3504], ["H", 0.6667, 0.1667, 0.3504], ["H", 0.8333, 0.5, 0.3504], ["H", 0.0, 0.8333, 0.3504], ["H", 0.0, 0.3333, 0.3504], ["Si", 0.997, 0.4939, 0.9999], ["Si", 0.1647, 0.8231, 0.9973], ["Si", 0.0001, 0.002, 0.9994], ["Si", 0.164, 0.3312, 0.0004], ["Si", 0.3362, 0.6675, 0.9993], ["Si", 0.3287, 0.1644, 0.9994], ["Si", 0.4978, 0.4971, 0.0077], ["Si", 0.6716, 0.8342, 0.9991], ["Si", 0.5, 0.9968, 0.9996], ["Si", 0.664, 0.3443, 0.9981], ["Si", 0.84, 0.6659, 0.9988], ["Si", 0.8298, 0.1662, 0.9987], ["C", 0.1666, 0.6625, 0.0138], ["C", 0.3302, 0.9951, 0.0119], ["C", 0.1656, 0.1655, 0.0151], ["C", 0.3325, 0.5003, 0.0142], ["C", 0.5034, 0.8319, 0.014], ["C", 0.4957, 0.3296, 0.0149], ["C", 0.6693, 0.6643, 0.0128], ["C", 0.8333, 0.0006, 0.0139], ["C", 0.6638, 0.1715, 0.0123], ["C", 0.8334, 0.5003, 0.0142], ["C", 0.0022, 0.8331, 0.0122], ["C", 0.9974, 0.3299, 0.014], ["Si", 0.1668, 0.6664, 0.0559], ["Si", 0.3317, 0.9981, 0.0554], ["Si", 0.1657, 0.1658, 0.0565], ["Si", 0.3325, 0.5, 0.0571], ["Si", 0.5009, 0.8335, 0.056], ["Si", 0.499, 0.3317, 0.0573], ["Si", 0.6678, 0.6666, 0.0568], ["Si", 0.8334, 0.0009, 0.056], ["Si", 0.6665, 0.1683, 0.0554], ["Si", 0.8335, 0.4998, 0.0562], ["Si", 0.0012, 0.8331, 0.0555], ["Si", 0.9988, 0.3319, 0.0561], ["C", 0.1667, 0.5, 0.0704], ["C", 0.3333, 0.8333, 0.0704], ["C", 0.1667, 1.0, 0.0704], ["C", 0.3333, 0.3333, 0.0704], ["C", 0.5, 0.6667, 0.0704], ["C", 0.5, 0.1667, 0.0704], ["C", 0.6667, 0.5, 0.0704], ["C", 0.8333, 0.8333, 0.0704], ["C", 0.6667, 1.0, 0.0704], ["C", 0.8333, 0.3333, 0.0704], ["C", 0.0, 0.6667, 0.0704], ["C", 0.0, 0.1667, 0.0704], ["Si", 0.1667, 0.5, 0.1129], ["Si", 0.3333, 0.8333, 0.1129], ["Si", 0.1667, 1.0, 0.1129], ["Si", 0.3333, 0.3333, 0.1129], ["Si", 0.5, 0.6667, 0.1129], ["Si", 0.5, 0.1667, 0.1129], ["Si", 0.6667, 0.5, 0.1129], ["Si", 0.8333, 0.8333, 0.1129], ["Si", 0.6667, 1.0, 0.1129], ["Si", 0.8333, 0.3333, 0.1129], ["Si", 0.0, 0.6667, 0.1129], ["Si", 0.0, 0.1667, 0.1129], ["C", 0.1667, 0.6667, 0.127], ["C", 0.3333, 0.0, 0.127], ["C", 0.1667, 0.1667, 0.127], ["C", 0.3333, 0.5, 0.127], ["C", 0.5, 0.8333, 0.127], ["C", 0.5, 0.3333, 0.127], ["C", 0.6667, 0.6667, 0.127], ["C", 0.8333, 0.0, 0.127], ["C", 0.6667, 0.1667, 0.127], ["C", 0.8333, 0.5, 0.127], ["C", 0.0, 0.8333, 0.127], ["C", 0.0, 0.3333, 0.127], ["Si", 0.1667, 0.6667, 0.1693], ["Si", 0.3333, 0.0, 0.1693], ["Si", 0.1667, 0.1667, 0.1693], ["Si", 0.3333, 0.5, 0.1693], ["Si", 0.5, 0.8333, 0.1693], ["Si", 0.5, 0.3333, 0.1693], ["Si", 0.6667, 0.6667, 0.1693], ["Si", 0.8333, 0.0, 0.1693], ["Si", 0.6667, 0.1667, 0.1693], ["Si", 0.8333, 0.5, 0.1693], ["Si", 0.0, 0.8333, 0.1693], ["Si", 0.0, 0.3333, 0.1693], ["C", 1.0, 0.5, 0.1833], ["C", 0.1667, 0.8333, 0.1833], ["C", 0.0, 0.0, 0.1833], ["C", 0.1667, 0.3333, 0.1833], ["C", 0.3333, 0.6667, 0.1833], ["C", 0.3333, 0.1667, 0.1833], ["C", 0.5, 0.5, 0.1833], ["C", 0.6667, 0.8333, 0.1833], ["C", 0.5, 1.0, 0.1833], ["C", 0.6667, 0.3333, 0.1833], ["C", 0.8333, 0.6667, 0.1833], ["C", 0.8333, 0.1667, 0.1833], ["Si", 1.0, 0.5, 0.2258], ["Si", 0.1667, 0.8333, 0.2258], ["Si", 0.0, 0.0, 0.2258], ["Si", 0.1667, 0.3333, 0.2258], ["Si", 0.3333, 0.6667, 0.2258], ["Si", 0.3333, 0.1667, 0.2258], ["Si", 0.5, 0.5, 0.2258], ["Si", 0.6667, 0.8333, 0.2258], ["Si", 0.5, 1.0, 0.2258], ["Si", 0.6667, 0.3333, 0.2258], ["Si", 0.8333, 0.6667, 0.2258], ["Si", 0.8333, 0.1667, 0.2258], ["C", 0.1667, 0.6667, 0.2399], ["C", 0.3333, 0.0, 0.2399], ["C", 0.1667, 0.1667, 0.2399], ["C", 0.3333, 0.5, 0.2399], ["C", 0.5, 0.8333, 0.2399], ["C", 0.5, 0.3333, 0.2399], ["C", 0.6667, 0.6667, 0.2399], ["C", 0.8333, 0.0, 0.2399], ["C", 0.6667, 0.1667, 0.2399], ["C", 0.8333, 0.5, 0.2399], ["C", 0.0, 0.8333, 0.2399], ["C", 0.0, 0.3333, 0.2399], ["H", 0.1667, 0.6667, 0.2639], ["H", 0.3333, 0.0, 0.2639], ["H", 0.1667, 0.1667, 0.2639], ["H", 0.3333, 0.5, 0.2639], ["H", 0.5, 0.8333, 0.2639], ["H", 0.5, 0.3333, 0.2639], ["H", 0.6667, 0.6667, 0.2639], ["H", 0.8333, 0.0, 0.2639], ["H", 0.6667, 0.1667, 0.2639], ["H", 0.8333, 0.5, 0.2639], ["H", 0.0, 0.8333, 0.2639], ["H", 0.0, 0.3333, 0.2639], ["Al", 0.8118, 0.4808, 0.6719], ["Al", 0.1377, 0.5642, 0.8736], ["Al", 0.8199, 0.5146, 0.8712], ["O", 0.3212, 0.1773, 0.9635], ["O", 0.8117, 0.1584, 0.9625], ["Al", 0.1779, 0.1844, 0.6752], ["Ta", 0.1391, 0.7775, 0.8319], ["O", 0.1302, 0.158, 0.853], ["Al", 0.317, 0.6988, 0.7225], ["O", 0.7243, 0.6019, 0.8584], ["O", 0.4652, 0.8384, 0.7027], ["O", 0.5064, 0.012, 0.7554], ["O", 0.5786, 0.1625, 0.8119], ["O", 0.2599, 0.357, 0.7539], ["Al", 0.7235, 0.9322, 0.811], ["O", 0.8571, 0.6659, 0.9611], ["O", 0.3583, 0.6622, 0.6502], ["O", 0.6561, 0.8108, 0.6538], ["O", 0.2496, 0.5449, 0.7022], ["O", 0.4408, 0.7002, 0.7505], ["O", 0.7283, 0.8421, 0.7132], ["Al", 0.9964, 0.6102, 0.9382], ["O", 0.9639, 0.761, 0.8184], ["O", 0.8037, 0.1051, 0.8362], ["O", 0.7115, 0.3388, 0.8538], ["O", 0.6859, 0.3302, 0.7543], ["O", 0.3402, 0.1969, 0.6518], ["O", 0.1816, 0.0258, 0.7018], ["O", 0.8397, 0.5299, 0.9117], ["Ta", 0.6211, 0.9165, 0.7358], ["O", 0.5355, 0.7425, 0.8696], ["Al", 0.2198, 0.9668, 0.7371], ["Al", 0.6571, 0.0704, 0.9412], ["O", 0.7268, 0.0891, 0.7146], ["Al", 0.7479, 0.7166, 0.6818], ["O", 0.9155, 0.9, 0.9023], ["Al", 0.4562, 0.7118, 0.8308], ["Al", 0.5333, 0.1799, 0.7395], ["O", 0.1646, 0.8289, 0.6514], ["Al", 0.7628, 0.8441, 0.9277], ["O", 0.1767, 0.9162, 0.8614], ["Al", 0.1669, 0.1785, 0.9496], ["O", 0.2242, 0.9824, 0.9157], ["O", 0.0502, 0.0171, 0.6506], ["O", 0.0799, 0.869, 0.7633], ["Al", 0.5787, 0.6036, 0.8793], ["O", 0.3822, 0.1906, 0.8776], ["Al", 0.0676, 0.2491, 0.7595], ["O", 0.7174, 0.9541, 0.7716], ["O", 0.0668, 0.2933, 0.7988], ["O", 0.6953, 0.8294, 0.9636], ["Al", 0.7202, 0.5285, 0.7629], ["O", 0.2164, 0.7819, 0.7355], ["O", 0.6837, 0.5311, 0.6922], ["Al", 0.8743, 0.2178, 0.6914], ["Al", 0.7638, 0.6681, 0.8171], ["Al", 0.9963, 0.1652, 0.8289], ["O", 0.3461, 0.56, 0.8051], ["Al", 0.3854, 0.3145, 0.7333], ["O", 0.3416, 0.6678, 0.9631], ["Al", 0.0744, 0.6965, 0.7642], ["O", 0.6451, 0.7415, 0.8201], ["O", 0.834, 0.6718, 0.65], ["O", 0.0977, 0.4133, 0.8505], ["O", 0.9814, 0.4854, 0.9642], ["O", 0.5423, 0.0302, 0.8683], ["Al", 0.7149, 0.5347, 0.9379], ["Al", 0.1519, 0.4808, 0.8133], ["Al", 0.4046, 0.5323, 0.7683], ["O", 0.1551, 0.7816, 0.9596], ["O", 0.8366, 0.1778, 0.6531], ["Al", 0.8584, 0.3893, 0.7378], ["O", 0.5322, 0.8916, 0.8152], ["Ta", 0.4162, 0.0636, 0.8988], ["O", 0.9286, 0.8259, 0.6967], ["O", 0.6553, 0.6437, 0.9172], ["O", 0.5011, 0.9789, 0.9636], ["Al", 0.3129, 0.4871, 0.673], ["O", 0.3514, 0.1403, 0.7514], ["O", 0.1704, 0.3298, 0.9647], ["O", 0.4207, 0.3114, 0.8222], ["O", 0.6526, 0.3527, 0.6504], ["O", 0.1514, 0.1841, 0.9111], ["O", 0.8429, 0.3704, 0.6984], ["Ta", 0.1045, 0.0219, 0.8889], ["O", 0.9065, 0.5679, 0.7492], ["Al", 0.9278, 0.9786, 0.7147], ["O", 0.3941, 0.8625, 0.9091], ["Al", 0.2825, 0.7487, 0.9379], ["O", 0.1771, 0.3348, 0.651], ["Al", 0.5066, 0.355, 0.675], ["O", 0.4095, 0.4602, 0.8734], ["O", 0.5843, 0.1653, 0.9205], ["Al", 0.6773, 0.1609, 0.8443], ["O", 0.3311, 0.3432, 0.6955], ["O", 0.9664, 0.5081, 0.6507], ["O", 0.9198, 0.9887, 0.81], ["O", 0.5022, 0.2585, 0.708], ["O", 0.478, 0.4915, 0.6517], ["Al", 0.9445, 0.8998, 0.7785], ["Al", 0.5443, 0.8864, 0.8882], ["O", 0.5293, 0.477, 0.7536], ["Al", 0.5014, 0.8341, 0.6652], ["O", 0.6855, 0.955, 0.9145], ["Al", 0.33, 0.297, 0.8548], ["O", 0.0126, 0.0184, 0.9631], ["O", 0.0043, 0.1483, 0.6956], ["O", 0.2825, 0.9014, 0.8045], ["O", 0.9661, 0.3134, 0.7424], ["O", 0.2743, 0.6972, 0.8481], ["O", 0.0021, 0.6021, 0.8598], ["O", 0.1389, 0.6203, 0.9127], ["O", 0.6467, 0.3903, 0.9634], ["O", 0.9942, 0.0515, 0.7513], ["Al", 0.466, 0.9898, 0.7955], ["O", 0.1059, 0.6091, 0.7959], ["Al", 0.5888, 0.3315, 0.8211], ["Al", 0.0805, 0.8944, 0.6734], ["O", 0.5055, 0.9837, 0.6501], ["O", 0.7072, 0.4911, 0.8026], ["O", 0.7921, 0.722, 0.7747]]}, "definitions": "The barrier for holes is the channel's valence edge less the insulator's, and that for electrons is the insulator's conduction edge less the channel's. By our own rule, the glass's valence edge passes over one filled level for every 20 anions, which in oxides usually puts it 0.2 to 0.7 eV under the highest, and with nitrogen can put it further. Its conduction edge passes over up to as many empty levels that are spread over fewer than ten atoms.", "run_times": ["r²SCAN and HSE06 on the channel's crystal (8 atoms): 8 s on 16 vCPUs (Intel Xeon).", "melt, quench and vibrations of the glass with PET-MAD, 6 runs (120 atoms): 1,662 to 2,682 s each on 4 vCPUs (AMD EPYC).", "r²SCAN relaxation of the glass in the DFT code, 6 runs (120 atoms): 97 to 299 s each on 16 vCPUs (AMD EPYC, Intel Xeon).", "levels of the glass in the DFT code, once with HSE06 and twice with dielectric-dependent PBE0, 6 runs (120 atoms): 149 to 371 s each on 16 vCPUs (AMD EPYC, Intel Xeon).", "melt and quench of the insulator on the channel with PET-MAD, 10 runs (289 atoms): 625 to 1,471 s each on 16 vCPUs (AMD EPYC, Intel Xeon).", "r²SCAN relaxation of the stack in the DFT code, 10 runs (385 atoms): 147 to 243 s each on 16 vCPUs (AMD EPYC)."]}